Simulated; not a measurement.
{"formula": "Y6AlSi2", "space_group": "Immm", "property": "Bader charges", "method": {"name": "r²SCAN, with Bader's analysis of the density", "program": "our DFT code", "known_error": "In our tests on over 100 crystals, our DFT code's and VASP's mean charges of an element differed by 0.01 e in the median, and by about 0.3 e at most, in perchlorates, where our DFT code's match a calculation with all the electrons."}, "notes": ["Sites are numbered by element in the order of the structure's list, and are given only where an element's atoms differ by 0.05 e or more.", "A Bader charge is not an oxidation state: in a salt it's usually smaller, and in an alloy it also counts how the atoms share the space.", "Our own script averages the atoms' charges, and gives any maximum of the density on a bond between two like atoms of a non-metal or metalloid to those atoms.", "Electrons between the atoms, as in an electride, count as an atom's unless the density has a maximum there."], "caution": "The crystal's structure or ground state is in some doubt; see the notes after the results.", "structure": {"cell": {"a": 9.509, "b": 9.657, "c": 10.226}, "sites": [["Y", "8l", 0, 0.1985, 0.2424], ["Y", "8m", 0.2959, 0, 0.3222], ["Y", "8n", 0.2715, 0.1804, 0], ["Al", "2a", 0, 0, 0], ["Al", "2c", 0.5, 0.5, 0], ["Si", "4g", 0, 0.3657, 0], ["Si", "4j", 0.5, 0, 0.1161]], "relaxed_in": "r²SCAN", "starting_structure": "a calculated one from the Alexandria database"}, "values": {"mean_charges_e": {"Y": 1.09, "Al": -2.52, "Si": -2.02}, "charges_of_unlike_sites_e": {"Y1": 0.77, "Y2": 1.26, "Y3": 1.25, "Al1": -2.38, "Al2": -2.66}, "mean_basin_volumes_Å3": {"Y": 21.9, "Al": 42.9, "Si": 30.2}}, "ground_state": {"method": "r²SCAN", "program": "our DFT code", "energy_above_hull_meV_per_atom": 6, "magnetic_order": "ferromagnetic", "kind_of_order_is_decided_in_this_method": false}, "notes_on_the_results": {"notes": ["The remaining notes are on the crystal's structure and ground state.", "DFT often gives a metal weak moments that the real one lacks, so this one's may not be real."]}, "run_times": {"this_property": ["Our DFT code, r²SCAN single point with Bader charges (18 atoms, 192 k-points, spin-polarised): 69 s on 16 vCPUs (AMD EPYC)."]}}